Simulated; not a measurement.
{"formula": "Ba2VO4", "space_group": "P2_1/c", "property": "core-level binding energy in X-ray photoemission", "of": {"line": "Ba 3d5/2"}, "method": {"name": "r²SCAN+U (U = 1 eV on V) without the valence electrons' spin–orbit coupling, with a core electron taken out of one atom in a supercell of 56 atoms, and the valence electrons relaxed (ΔSCF)", "program": "dft", "known_error": "We have set no line with a U against a measurement. Without one, r²SCAN's own energies in crystals with a gap were usually too high, by up to 1.3 eV for a 1s line and 3.8 for others."}, "notes": ["The spins were started in the crystal's ferromagnetic order.", "Counted from the valence band's top, an energy tells as much of that top as of the atom's charge, and a spectrum that is counted from the Fermi level would lie higher.", "The sites of Ba are numbered as the structure lists them, and a value without a site is the mean over its atoms.", "The energies are the calculation's own, with no measured line to set their scale. In the supercell, the DFT code's search for a lower state of the electrons was off. Satellites, vibrations and surfaces are left out.", "The remaining notes are on the crystal's structure and ground state.", "r²SCAN+U can choose the wrong magnetic order, or give one to a crystal that really has none.", "A U can give moments to a compound with one d electron that really has none, as it does the metal SrVO₃, and VO₂, whose ions really pair."], "caution": "The crystal's structure or ground state is in some doubt; see the notes after the results.", "values": {"binding_energy_from_the_valence_band_top_eV": 779.22, "binding_energy_from_the_valence_band_top_by_site_eV": {"Ba1": 778.99, "Ba2": 779.45}, "counted_from": "the valence band's top"}, "structure": {"cell": {"a": 6.129, "b": 7.689, "c": 11.644, "beta": 117.86}, "sites": [["Ba", "4e", 0.0265, 0.0043, 0.3029], ["Ba", "4e", 0.3155, 0.6565, 0.5751], ["V", "4e", 0.3401, 0.2193, 0.5816], ["O", "4e", 0.1421, 0.178, 0.1353], ["O", "4e", 0.2468, 0.174, 0.9268], ["O", "4e", 0.2904, 0.5078, 0.0824], ["O", "4e", 0.3358, 0.7406, 0.3314]], "relaxed_in": "r²SCAN+U (U = 1 eV on V)", "starting_structure": "a calculated one from the Materials Project"}, "ground_state": {"method": "r²SCAN+U", "program": "dft", "energy_above_hull_meV_per_atom": 0, "magnetic_order": "ferromagnetic", "kind_of_order_is_decided_in_this_method": false}, "notes_on_the_results": {"notes": ["The hole leaves the supercell charged. The DFT code adds 0.47 eV for its periodic images, with the electrons' permittivity of 4.2 to 4.5 that it gives in PBEsol+U.", "The remaining notes are on the crystal's structure and ground state.", "The lowest calculated mixture of competing phases rests on the fitted energy of V, with which that metal's compounds are usually off by 0.1 eV for each of its atoms, and seldom by over 0.3. Alloys and other metal-rich compounds of V are left out in r²SCAN+U, and one of them might lower the mixture.", "The magnetic order is undecided, since the lowest states are too close to rank with confidence.", "The gap depends on the order: in r²SCAN+U and on the same k-points, another state, with opposed spins and no net moment, has a gap that is 0.11 eV wider."]}, "run_times": {"this_property": ["r²SCAN+U single point (28 atoms, 16 k-points, spin-polarised): 33 s on 4 vCPUs (AMD EPYC).", "PBEsol+U DFPT permittivity and Born charges with their ground state (28 atoms, 72 k-points, spin-polarised): 23 min on 16 vCPUs (AMD EPYC).", "pydefect, image-charge correction: 2 s on 4 vCPUs (AMD EPYC).", "r²SCAN+U ΔSCF core-level binding energy from a ground state and a core-hole run, 2 runs (56 atoms, 8 k-points, spin-polarised): 2.4 to 17 min each on 16 vCPUs (AMD EPYC).", "r²SCAN single point (28 atoms, 16 k-points, spin-polarised): 60 s on 4 vCPUs (AMD EPYC).", "r²SCAN ΔSCF core-level binding energy from a ground state and a core-hole run (56 atoms, 8 k-points, spin-polarised): 3.7 min on 16 vCPUs (AMD EPYC).", "r²SCAN ΔSCF core-level binding energy from a ground state and a core-hole run, with its SCF unconverged (56 atoms, 8 k-points, spin-polarised): 5.3 min on 16 vCPUs (AMD EPYC).", "Together these used 14 vCPU-hours."]}}